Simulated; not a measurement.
{"formula": "Tl2MnSb2Se6", "space_group": "C2/m", "property": "magnetic ground state among collinear orders", "method": {"name": "r²SCAN+rVV10", "program": "dft", "known_error": "On metals of V to Ni other than oxides and halides in our tests, it told rightly whether a magnet has a net moment or is an antiferromagnet in 82 of 96, made strong magnets' net moments 14% too large on average, and gave moments to 13 of 22 that have no magnetic order. Its competing phases and elements may have used any of our builds. Put on one zero, their energies agreed within 0.13 meV per atom in nine of ten, but about one magnetic run in fifty ended in another state."}, "notes": ["The moments are spins alone, and a site's is that within a sphere whose radius is about 0.4 of its atom's shortest bond.", "A label such as Se1 counts that element's sites, in the structure's order.", "The values with spin–orbit coupling rest on a further run, with no atom moved and the spins started along c. All the others leave it out.", "The polarisation is averaged over about 0.1 eV.", "Moments that are too large can reverse the polarisation's sign, as they do in iron.", "In our tests, without rVV10, r²SCAN made most magnetic metals' net moments too large, a few by over half. A weak moment can be several times too large, and even a large one may not be real.", "Without a U, r²SCAN+rVV10 can turn an insulating sulfide or selenide with moments into a metal, as r²SCAN did GaV₄S₈ in our tests, though most such metals had no gap in HSE06 either."], "caution": "Some of these results are doubtful; see the notes after them.", "structure": {"cell": {"a": 6.826, "b": 11.846, "c": 7.836, "beta": 108.39}, "sites": [["Tl", "4g", 0, 0.1762, 0], ["Mn", "2c", 0, 0, 0.5], ["Sb", "4h", 0, 0.3311, 0.5], ["Se", "4i", 0.2381, 0, 0.2959], ["Se", "8j", 0.2321, 0.1519, 0.7079]], "relaxed_in": "r²SCAN+rVV10", "starting_structure": "a calculated one from the Alexandria database"}, "values": {"magnetic_order": "ferromagnetic", "kind_of_order_is_decided_in_this_method": true, "net_moment_μB_per_formula_unit": 3.17, "magnetisation_T": 0.12, "site_moments_μB": {"Mn": 3.87, "Se1": -0.11, "Se2": -0.1}, "spin_polarisation_at_fermi_level_percent": 61, "with_spin_orbit": {"sizes_of_spin_moments_μB": {"Mn": 3.87}, "net_spin_moment_μB_per_formula_unit": 3.12}, "without_it_on_the_same_k_points": {"sizes_of_spin_moments_μB": {"Mn": 3.86}, "net_spin_moment_μB_per_formula_unit": 3.1}, "list_of_orders": [{"order": "parallel spins", "energy_meV_per_magnetic_atom": 0}, {"order": "spins opposed in none of the Mn–Mn pairs at 6.83 Å and half at 7.84 Å", "energy_meV_per_magnetic_atom": 59}, {"order": "spins opposed in 2/3 of the Mn–Mn pairs at 6.83 Å and all at 7.84 Å", "energy_meV_per_magnetic_atom": 74}, {"order": "spins opposed in 2/3 of the Mn–Mn pairs at 6.83 Å and none at 7.84 Å", "energy_meV_per_magnetic_atom": 86}]}, "ground_state": {"method": "r²SCAN+rVV10", "program": "dft", "energy_above_hull_meV_per_atom": 51}, "notes_on_the_results": {"notes": ["By their coarse meshes of k-points, the list's energies can be several meV off.", "This is the lowest state found from seven collinear starts. The list's distances and energies, per Mn, are from rougher runs with fewer k-points, on the structure relaxed from parallel spins. With the two compared states relaxed and with the full k-points, the best other state of short period (spins opposed in 2/3 of the pairs at 6.83 Å and all at 7.84 Å) lies 67 meV per Mn higher. An order that turns over less often, as with two layers up and two down, or unevenly, as with one spin in four, lies closer to parallel spins, at +59 meV per Mn in the rougher runs, but isn't counted as the best other state. The list leaves out further states, from +88 up.", "It isn't a half-metal: the minority spin has a gap of 1.05 eV, but the Fermi level lies 0.24 eV below it."]}}